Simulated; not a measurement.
{"material": "amorphous C₄₇Si₄₆H₇ at 2.672 g/cm³", "nominal_atomic_percent": {"C": 47.0, "H": 7.0, "Si": 46.0}, "how_its_cells_were_made": "Learned potentials (NEPs) cooled 6 melts of about 105 atoms (starting temperature 3700 to 4000 K) at 33 to 140 K/ps, at the stated density. Of several coolings of each, the amorphous one of lowest energy was annealed by the learned potential PET-MAD. The amorphous ones were 1 from NEP89 and 5 from the NEP fitted to PBEsol. VASP, in r²SCAN+rVV10 without spin, then relaxed each glass's atoms at 0 K. Springs hindered gas molecules from forming while it was hot. The density is an input. So fast a quench leaves far more dangling bonds than a real film has, and the composition may really crystallise or unmix.", "cell": "Number 5 of 6. One cell's values scatter about the glass's.", "atoms_in_the_cell": {"C": 50, "H": 8, "Si": 49}, "structure": {"method": "A learned potential's quench, last relaxed in r²SCAN+rVV10 by our DFT code.", "cubic_cell_side_angstrom": 10.724, "positions_angstrom": {"C": [[0.06, 7.47, 9.96], [8.89, 8.01, 4.04], [10.01, 3.18, 2.48], [9.72, 2.66, 5.26], [9.35, 2.16, 8.31], [7.41, 3.96, 6.76], [2.74, 1.74, 4.91], [7.75, 5.0, 3.74], [0.51, 10.22, 4.49], [3.26, 2.29, 1.61], [6.61, 2.27, 2.45], [2.98, 5.31, 10.53], [10.15, 8.93, 1.54], [6.74, 5.35, 9.09], [4.22, 6.84, 2.84], [0.67, 0.16, 7.38], [5.11, 7.43, 0.02], [3.14, 0.99, 7.92], [1.35, 7.55, 3.62], [10.05, 5.08, 7.94], [5.94, 2.07, 8.8], [5.65, 4.61, 1.35], [5.61, 7.65, 2.99], [4.35, 10.37, 10.72], [3.3, 9.97, 2.85], [3.52, 5.75, 9.03], [2.3, 8.08, 0.75], [2.34, 4.61, 3.38], [8.46, 3.77, 0.24], [6.79, 1.28, 9.63], [8.73, 0.25, 3.39], [0.13, 5.86, 1.49], [2.96, 8.78, 8.57], [8.72, 9.85, 6.51], [5.76, 8.25, 7.8], [5.19, 4.39, 4.61], [7.92, 6.61, 6.41], [0.42, 2.09, 2.64], [4.39, 3.54, 7.26], [9.23, 1.14, 0.62], [7.02, 9.95, 1.38], [1.45, 0.08, 10.69], [0.71, 3.16, 10.5], [1.42, 3.45, 7.27], [10.45, 5.36, 4.77], [0.23, 7.78, 6.43], [2.99, 6.21, 6.17], [7.82, 6.8, 1.15], [3.4, 9.04, 5.39], [6.28, 10.19, 4.44]], "H": [[5.16, 2.37, 10.62], [5.75, 9.03, 8.6], [9.37, 10.21, 9.12], [8.27, 8.14, 8.63], [6.05, 0.12, 5.29], [3.95, 0.44, 7.41], [5.59, 1.82, 5.49], [2.76, 4.75, 2.37]], "Si": [[10.59, 8.73, 3.35], [4.39, 5.97, 1.07], [1.93, 7.59, 5.42], [0.23, 6.81, 8.18], [0.09, 3.43, 8.68], [9.65, 7.23, 0.82], [6.9, 5.12, 5.42], [7.63, 8.29, 7.28], [7.62, 6.82, 3.08], [5.37, 6.63, 9.07], [6.09, 3.71, 8.07], [6.08, 0.07, 10.72], [2.5, 10.53, 4.46], [8.4, 2.52, 1.66], [10.68, 9.6, 6.21], [2.0, 10.51, 8.74], [9.54, 6.91, 5.42], [0.06, 4.23, 6.22], [8.17, 5.37, 7.81], [2.5, 7.0, 8.14], [2.18, 2.68, 3.21], [3.76, 5.57, 4.29], [7.17, 5.11, 0.24], [3.75, 8.69, 10.39], [9.37, 4.06, 3.98], [10.27, 1.09, 4.01], [0.34, 1.48, 0.68], [6.39, 8.13, 1.24], [6.9, 0.49, 2.98], [8.14, 9.7, 4.69], [3.0, 4.68, 7.42], [8.87, 10.31, 1.56], [1.89, 1.67, 6.71], [2.76, 8.14, 2.52], [4.49, 2.8, 5.54], [6.27, 4.08, 3.07], [0.79, 9.06, 0.28], [4.83, 9.15, 3.91], [9.59, 0.31, 7.9], [4.1, 2.31, 8.75], [5.12, 2.75, 1.29], [1.47, 6.47, 0.26], [0.84, 5.78, 3.29], [8.62, 2.67, 6.7], [4.1, 8.69, 7.08], [10.24, 4.18, 0.88], [8.39, 2.05, 9.93], [3.16, 0.33, 1.15], [2.65, 3.34, 10.61]]}}, "density": {"method": "It's an input.", "g_per_cm3": 2.67}, "pressure": {"method": "The static pressure at that density, in r²SCAN+rVV10 by our DFT code.", "known_error": "It was within 1.5 GPa of VASP's in 19 films. It depends on the quench, and isn't a prediction of a deposited film's stress.", "gpa": -9.7}, "thermal_conductivity": {"method": "Calculated by the harmonic theory of Allen and Feldman, in r²SCAN+rVV10 without spin, by our plane-wave PAW DFT code. That relaxed the cell's atoms again at its volume, to 0.003 eV/Å, and found its force constants by perturbation theory, at 500 eV and the k-point (¼, ¼, ¼). They were interpolated to 4×4×4 wavevectors, with the long-ranged forces of the Born charges. A mode's diffusivity sums its couplings to the others by the heat flux, and we gave that sum's delta function a Gaussian's standard deviation of 1.7 meV, which is four spacings of the lower half of the modes. The modes have Bose–Einstein statistics, and the structure is frozen at every temperature. Anharmonicity, the long free paths of sound waves, any electrons' heat and a film's interfaces are left out.", "known_error": "It failed its check, and can read far too low. For 17 films of silicon nitride, silicon and carbon at room temperature, it gave a median 0.7 of the measured value, and 0.4 to 1.0 for eight in ten. It told them apart no better than one constant does. Hydrogenated silicon came out at a third of the measured value, and a bulk diamond-like carbon at under a tenth. Three carbon films read 0.8 to 1.5 at room temperature, and 0.4 to 0.9 at 100 K.", "cautions": ["Some of these results are doubtful; see the notes after them."], "at_300_k_w_per_m_k": 1.36, "along_x_y_and_z_at_300_k_w_per_m_k": [1.42, 1.4, 1.26], "by_temperature_w_per_m_k": {"100 K": 0.541, "150 K": 0.863, "200 K": 1.09, "250 K": 1.25, "300 K": 1.36, "400 K": 1.5, "500 K": 1.58, "600 K": 1.62}, "notes_on_the_results": {"cautions": ["In this cell, halving or doubling the Gaussian changes the value at 300 K by 12%.", "In this cell, halving or doubling the Gaussian changes the value at 100 K by 24%."]}}, "dielectric_response": {"method": "Perturbation theory in r²SCAN+rVV10 by our DFT code, on a shifted 2×2×2 mesh, with the ions' part from the harmonic modes at Γ. One soft mode can dominate that part in a cell.", "known_error": "These weren't checked against measurements, and defect levels in a quenched cell's gap can inflate them. In 16 cells the electronic constant was a median 7% above that of a method in VASP, and the static one 11%.", "electronic_dielectric_constant": 8.29, "static_dielectric_constant": 13.5, "mean_born_charges_e": {"C": -2.56, "H": -0.25, "Si": 2.66}}, "run_times": ["r²SCAN+rVV10 relaxation, perturbation theory with a field and Allen–Feldman sums in our DFT code (107 atoms): 712 s on 16 vCPUs (AMD EPYC)."]}